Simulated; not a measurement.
{"formula": "Cu2NiF6", "space_group": "C2/m", "property": "band gap", "method": {"name": "HSE06, without phonons or spin–orbit coupling", "program": "dft", "known_error": "In our tests on 44 magnetic insulators of 3d metals, HSE06 missed the measured gap, mostly an edge of absorption, by 0.7 eV on average, and was usually too wide."}, "notes": ["The least direct gap is taken within one spin.", "HSE06's band edges were sought on its k-mesh, at points where the ground state's bands lie at or near their edges, and where its own levels pointed to a narrower gap. So a place that symmetry doesn't fix is usually taken from those bands, and is only rough.", "Excitations within a partly filled d shell can absorb light far below this gap.", "Coordinates of k are in the reciprocal axes of the conventional cell.", "The remaining notes are on the crystal's structure and ground state.", "r²SCAN+U can choose the wrong magnetic order, or give one to a crystal that really has none."], "structure": {"cell": {"a": 5.392, "b": 8.397, "c": 4.469, "beta": 94.75}, "sites": [["Cu", "4g", 0, 0.3273, 0], ["Ni", "2c", 0, 0, 0.5], ["F", "4i", 0.3393, 0, 0.7641], ["F", "8j", 0.147, 0.1663, 0.2514]], "relaxed_in": "r²SCAN+U (U = 2.4 eV on Ni)", "starting_structure": "a calculated one from the Alexandria database"}, "values": {"band_gap_eV": 3.95, "gap_type": "indirect", "valence_top_at": "zone-boundary point k = (0, 0, 0.5)", "conduction_bottom_at": "zone-boundary point k = (0, 1, 0.5)", "least_direct_gap_eV": 4.22, "least_direct_gap_at": "near k = (0.36, 0, −0.21)", "sizes_of_the_largest_moments_within_atomic_spheres_μB": {"Ni": 1.76, "Cu": 0.82}}, "ground_state": {"method": "r²SCAN+U", "program": "dft", "energy_above_hull_meV_per_atom": 46, "band_gap_eV": 0.91, "magnetic_order": "ferrimagnetic"}, "notes_on_the_results": {"notes": ["Both edges belong to the spin of the negative moments.", "The remaining notes are on the crystal's structure and ground state.", "The crystal's relaxation began in space group P-31m with 9 atoms in the primitive cell, and didn't keep that symmetry."]}, "run_times": {"this_property": ["HSE06 single point with band energies (9 atoms, 80 k-points, bands at 7 k-points, spin-polarised): 32 s on 16 vCPUs (AMD EPYC)."]}}